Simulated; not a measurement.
{"material": "amorphous SiO₂/largely crystalline HfO₂ with an oxide layer of 50% Sr and 50% V", "family": "dipole layers between amorphous silica and largely crystalline hafnia", "design": {"dopant": "V", "codopant": "Sr", "share": 50}, "added_cations_1e14_per_cm2": {"Sr": 3.63, "V": 3.63}, "method": "Learned potentials made this structure. NEP89 quenched the two films, and PET-MAD relaxed them, and then, with every mass set to 25 u, melted the middle of the stack at 5000 K, held it at 3200 K for 4.5 ps, cooled it to 1400 K in 9 ps and then to 100 K, and relaxed it. r²SCAN at 500 eV (PAW, Γ point, dipole correction) then relaxed it for up to 12 steps, towards 0.12 eV/Å. Atoms tagged 0 stayed where the potentials put them, and those tagged 2 moved as one body. The undoped stacks' and crystalline oxides' values were calculated beforehand in the DFT code, with the same PAW files. A threshold shift is the vacuum step of a blank, which is the same stack with a layer of HfO₂, less this stack's.", "check_against_measurements": "This method missed its check: for six elements, differences between mean shifts were 0.32 V off, where 0.25 was allowed and predicting no change gives 0.44. That supports a large change's direction, and not its size. The other quantities are unchecked. Measured with Sr alone, in other stacks: the most negative of five caps of unknown dose (Kirsch et al., Applied Physics Letters, 2008), whose shifts were 0.25 to 0.6 V in size (Sivasubramani et al., VLSI Symposium 2007). No measured shift was compared for V.", "limits": "There is no silicon channel, gate metal or fixed charge, and the layer was put at the interface by hand. The potentials have no explicit long-range electrostatics. PET-MAD's energies favour large dipoles more than r²SCAN's do, so it probably exaggerates differences between layers. The slab's free faces can set its gap. The melt's height is fixed by an assumed volume for each oxide, which the added thickness mostly repeats.", "note": "This is one small glass. Its step scatters from glass to glass by 0.6 to 1.2 V, depending on the layer, so only the mean of many is a prediction. A state's shares are as the DFT code divides it among the atoms, and another division would give other shares.", "zero_of_the_shifts": "The blank only adds HfO₂ to HfO₂, which should shift nothing, yet its vacuum step lies 0.26 ± 0.05 V from that of the stack with no layer, for an unknown cause. So the zero of these shifts is unsure by about that much, and those from the blank were mostly more negative than the measured ones.", "threshold_shift_of_all_cells_V": {"mean": -0.648, "standard_error": 0.08, "cells": 126, "mean_from_the_stack_with_no_layer": -0.387}, "r2SCAN": {"vacuum_step_hafnia_less_silica_eV": 0.357, "slab_gap_eV": 2.089, "highest_filled_state_shares": {"O": 0.96, "Si": 0.0, "Hf": 0.04, "V": 0.0, "Sr": 0.0}, "lowest_empty_state_shares": {"O": 0.22, "Si": 0.0, "Hf": 0.02, "V": 0.75, "Sr": 0.01}, "threshold_shift_V": -2.001, "largest_force_left_eV_per_angstrom": 0.285, "dopants": {"Sr": {"effective_coordination_number": 5.57, "oxygen_bond_angstrom": 2.54, "share_of_its_oxygens_on_Si": 0.09, "share_of_its_oxygens_on_Hf": 0.65}, "V": {"effective_coordination_number": 4.06, "oxygen_bond_angstrom": 1.744, "share_of_its_oxygens_on_Si": 0.0, "share_of_its_oxygens_on_Hf": 0.67}}, "Si_O_Si_bridges": 48, "oxygens_on_one_Si": 0, "O_O_bonds": 0}, "structure_from_the_learned_potentials": {"cell_angstrom": [10.5, 10.5, 29.0], "elements": "O Si Si O O Si Si O O Si O O Si O O O O O Si O O O O O O O O O Si O O Si O O O Si Si O O O Si O O O Si O O Si O O Si Si Si O Si O O O O Si O O Si Si Si O Si Si O O O O O O Hf O Hf Hf O O O O Hf Hf O Hf O O O O O O Hf Hf O O Hf Hf O O Hf O O Hf Hf O O O O Hf Hf O O Hf O O Hf O O O O O Hf O O Hf O Hf O Hf O O O O Hf O O O Hf O O O O Hf O V O V Sr O V O Sr O O O O V O O O O O Sr O Sr", "tags": "0111010000010110100011110101010100000000111101111010001110010101110110011122112221212211122212112211221222211112112111221212121112222212112211211111111111111111111111", "positions_angstrom": [[0.079, 10.281, 7.378], [7.488, 2.777, 11.274], [6.982, 5.546, 10.458], [1.241, 3.565, 9.52], [1.404, 2.57, 7.175], [6.454, 3.212, 8.742], [5.028, 10.358, 6.743], [2.867, 2.865, 5.064], [10.083, 4.404, 7.398], [9.795, 4.608, 5.787], [2.537, 8.238, 8.147], [7.545, 2.466, 9.685], [1.362, 2.436, 5.553], [8.954, 8.5, 11.418], [4.506, 0.389, 10.676], [9.0, 10.304, 5.219], [7.777, 6.847, 9.924], [5.268, 10.115, 8.322], [1.043, 3.939, 7.974], [8.203, 4.44, 5.436], [8.652, 9.141, 8.857], [5.682, 6.128, 11.24], [0.715, 2.248, 11.658], [0.646, 8.899, 9.889], [4.459, 1.349, 6.439], [0.091, 10.306, 12.037], [0.972, 0.906, 5.163], [4.439, 8.212, 10.02], [0.024, 10.211, 5.741], [1.49, 4.767, 11.823], [4.045, 9.175, 6.21], [4.646, 2.005, 10.696], [6.815, 3.069, 7.219], [0.403, 8.743, 5.22], [2.076, 5.134, 7.58], [9.358, 0.05, 8.431], [3.682, 5.298, 7.802], [0.218, 3.483, 5.026], [10.279, 6.094, 5.337], [7.656, 1.917, 5.1], [4.328, 6.68, 10.535], [0.771, 7.535, 12.156], [8.242, 3.39, 16.404], [3.281, 2.793, 11.228], [0.621, 7.326, 5.96], [3.935, 5.592, 9.383], [5.896, 2.45, 11.726], [5.189, 9.638, 9.861], [6.656, 9.327, 10.478], [2.228, 7.192, 5.749], [0.039, 8.802, 11.415], [4.264, 2.882, 5.911], [7.805, 0.562, 5.965], [8.265, 0.832, 7.51], [10.047, 1.179, 11.331], [5.037, 2.555, 9.232], [6.515, 4.783, 9.112], [6.435, 10.212, 5.96], [4.238, 3.925, 7.168], [1.626, 6.349, 11.41], [4.31, 6.599, 7.048], [1.254, 6.468, 9.822], [3.308, 7.849, 6.758], [1.703, 3.347, 11.041], [1.138, 7.764, 8.822], [9.822, 0.893, 9.741], [7.058, 3.302, 5.648], [7.974, 8.445, 10.144], [3.189, 6.662, 11.67], [5.545, 3.432, 5.031], [0.199, 7.421, 7.544], [8.648, 1.848, 11.928], [9.714, 5.184, 18.206], [4.362, 1.909, 18.496], [4.17, 3.828, 22.448], [0.288, 3.831, 23.922], [5.797, 9.108, 19.856], [3.099, 7.479, 18.649], [5.586, 5.583, 21.965], [3.056, 5.578, 22.16], [2.73, 0.326, 23.971], [6.257, 4.601, 14.944], [6.834, 2.077, 23.548], [0.389, 5.712, 19.723], [8.307, 5.578, 22.16], [6.835, 9.076, 23.548], [9.653, 3.764, 20.321], [9.676, 2.056, 18.328], [8.756, 7.398, 16.935], [7.979, 7.326, 23.972], [5.539, 3.831, 23.92], [5.583, 2.081, 21.963], [3.221, 3.584, 18.467], [1.585, 9.075, 23.55], [9.718, 7.357, 20.306], [6.932, 3.92, 19.915], [1.585, 5.577, 23.551], [4.172, 7.328, 22.449], [6.946, 0.278, 20.174], [1.718, 7.336, 20.115], [1.585, 2.077, 23.548], [0.289, 0.33, 23.922], [4.436, 9.126, 18.36], [9.422, 3.828, 22.448], [9.421, 7.329, 22.448], [0.288, 7.332, 23.924], [0.334, 2.082, 21.965], [9.622, 0.384, 20.366], [4.206, 5.609, 18.356], [5.111, 5.768, 16.367], [5.737, 5.585, 19.794], [3.057, 9.077, 22.16], [4.458, 7.336, 20.31], [8.425, 3.775, 18.522], [7.98, 0.326, 23.971], [0.994, 6.214, 15.166], [8.406, 0.356, 18.746], [1.689, 3.996, 19.755], [2.73, 7.324, 23.973], [3.056, 2.079, 22.159], [7.084, 9.323, 17.998], [8.306, 9.078, 22.16], [3.05, 0.291, 18.685], [2.731, 3.827, 23.974], [1.623, 0.335, 20.14], [9.42, 0.328, 22.447], [1.861, 1.981, 18.236], [5.817, 2.065, 19.854], [4.404, 0.27, 20.342], [4.17, 0.328, 22.447], [5.538, 0.332, 23.921], [0.336, 5.582, 21.966], [8.307, 2.079, 22.158], [5.538, 7.331, 23.924], [0.45, 9.057, 19.844], [0.335, 9.081, 21.964], [1.874, 9.101, 18.264], [7.117, 1.935, 18.254], [6.835, 5.577, 23.55], [5.585, 9.081, 21.965], [1.525, 6.364, 17.84], [4.435, 3.822, 20.251], [7.981, 3.827, 23.973], [0.56, 2.145, 19.858], [3.568, 10.237, 14.06], [7.316, 7.472, 17.614], [3.253, 0.367, 16.579], [2.488, 0.572, 15.024], [4.283, 3.389, 13.787], [0.85, 0.09, 15.249], [6.556, 3.237, 15.986], [6.1, 1.864, 15.156], [5.286, 9.845, 15.987], [5.196, 3.737, 17.007], [3.637, 5.281, 15.072], [6.827, 5.629, 17.853], [9.807, 9.523, 18.219], [2.203, 5.798, 16.164], [2.39, 2.239, 14.63], [3.446, 7.199, 16.528], [6.867, 7.361, 19.534], [2.133, 4.144, 16.784], [6.177, 7.521, 16.251], [0.359, 2.587, 16.17], [7.692, 4.411, 11.424], [0.404, 8.458, 16.333]]}, "structure_after_r2SCAN": {"cell_angstrom": [10.5, 10.5, 29.0], "elements": "O Si Si O O Si Si O O Si O O Si O O O O O Si O O O O O O O O O Si O O Si O O O Si Si O O O Si O O O Si O O Si O O Si Si Si O Si O O O O Si O O Si Si Si O Si Si O O O O O O Hf O Hf Hf O O O O Hf Hf O Hf O O O O O O Hf Hf O O Hf Hf O O Hf O O Hf Hf O O O O Hf Hf O O Hf O O Hf O O O O O Hf O O Hf O Hf O Hf O O O O Hf O O O Hf O O O O Hf O V O V Sr O V O Sr O O O O V O O O O O Sr O Sr", "tags": "0111010000010110100011110101010100000000111101111010001110010101110110011122112221212211122212112211221222211112112111221212121112222212112211211111111111111111111111", "positions_angstrom": [[0.079, 10.281, 7.378], [7.574, 2.834, 11.247], [6.984, 5.56, 10.432], [1.206, 3.594, 9.517], [1.404, 2.57, 7.175], [6.473, 3.198, 8.76], [5.028, 10.358, 6.743], [2.867, 2.865, 5.064], [10.083, 4.404, 7.398], [9.795, 4.608, 5.787], [2.537, 8.238, 8.147], [7.654, 2.534, 9.655], [1.362, 2.436, 5.553], [8.939, 8.521, 11.386], [4.516, 0.412, 10.7], [9.0, 10.304, 5.219], [7.697, 6.897, 9.895], [5.268, 10.115, 8.322], [1.043, 3.939, 7.974], [8.203, 4.44, 5.436], [8.645, 9.139, 8.824], [5.654, 6.066, 11.256], [0.789, 2.222, 11.605], [0.634, 8.914, 9.868], [4.459, 1.349, 6.439], [0.088, 10.301, 12.04], [0.972, 0.906, 5.163], [4.47, 8.226, 10.05], [0.024, 10.211, 5.741], [1.385, 4.793, 11.792], [4.045, 9.175, 6.21], [4.675, 2.038, 10.818], [6.815, 3.069, 7.219], [0.403, 8.743, 5.22], [2.076, 5.134, 7.58], [9.358, 0.05, 8.431], [3.682, 5.298, 7.802], [0.218, 3.483, 5.026], [10.279, 6.094, 5.337], [7.656, 1.917, 5.1], [4.321, 6.692, 10.531], [0.734, 7.529, 12.102], [9.193, 4.91, 15.859], [3.305, 2.909, 11.104], [0.621, 7.326, 5.96], [3.94, 5.615, 9.37], [6.006, 2.558, 11.686], [5.186, 9.681, 9.879], [6.668, 9.391, 10.469], [2.228, 7.192, 5.749], [0.024, 8.81, 11.396], [4.264, 2.882, 5.911], [7.805, 0.562, 5.965], [8.265, 0.832, 7.51], [10.097, 1.19, 11.326], [5.105, 2.508, 9.288], [6.513, 4.787, 9.098], [6.435, 10.212, 5.96], [4.238, 3.925, 7.168], [1.598, 6.349, 11.386], [4.31, 6.599, 7.048], [1.272, 6.48, 9.791], [3.308, 7.849, 6.758], [1.734, 3.38, 11.033], [1.136, 7.776, 8.817], [9.838, 0.872, 9.74], [7.058, 3.302, 5.648], [7.953, 8.481, 10.125], [3.174, 6.626, 11.657], [5.545, 3.432, 5.031], [0.199, 7.421, 7.544], [8.715, 1.89, 11.913], [10.805, 6.585, 17.538], [5.234, 3.475, 17.927], [5.038, 5.434, 21.881], [1.157, 5.437, 23.355], [6.677, 10.735, 19.297], [4.038, 9.076, 18.076], [6.454, 7.189, 21.398], [3.924, 7.184, 21.593], [3.598, 1.933, 23.404], [7.224, 5.989, 14.521], [7.702, 3.683, 22.981], [1.29, 7.287, 19.176], [9.176, 7.185, 21.593], [7.703, 10.683, 22.981], [10.53, 5.415, 19.759], [10.544, 3.674, 17.8], [9.775, 8.906, 16.642], [8.848, 8.933, 23.405], [6.407, 5.437, 23.353], [6.451, 3.687, 21.396], [4.158, 5.185, 17.884], [2.453, 10.682, 22.983], [10.598, 8.943, 19.7], [7.817, 5.479, 19.44], [2.453, 7.183, 22.984], [5.04, 8.935, 21.882], [7.824, 1.924, 19.552], [2.604, 8.884, 19.505], [2.453, 3.684, 22.981], [1.157, 1.937, 23.354], [5.336, 10.751, 17.777], [10.29, 5.434, 21.881], [10.289, 8.936, 21.881], [1.156, 8.939, 23.357], [1.202, 3.688, 21.398], [10.486, 1.973, 19.793], [5.173, 7.228, 17.774], [6.174, 7.26, 15.826], [6.641, 7.16, 19.269], [3.925, 10.683, 21.593], [5.342, 8.954, 19.741], [9.293, 5.423, 17.996], [8.848, 1.933, 23.404], [2.056, 7.835, 14.529], [9.32, 1.986, 18.152], [2.594, 5.614, 19.18], [3.598, 8.931, 23.406], [3.924, 3.686, 21.592], [8.018, 10.873, 17.467], [9.175, 10.685, 21.593], [3.902, 1.898, 18.103], [3.599, 5.433, 23.407], [2.491, 1.965, 19.553], [10.289, 1.935, 21.88], [2.742, 3.628, 17.648], [6.682, 3.671, 19.295], [5.275, 1.857, 19.772], [5.038, 1.935, 21.88], [6.406, 1.938, 23.354], [1.204, 7.189, 21.399], [9.175, 3.685, 21.591], [6.406, 8.938, 23.357], [1.325, 10.649, 19.28], [1.203, 10.688, 21.397], [2.768, 10.675, 17.739], [7.96, 3.621, 17.611], [7.704, 7.183, 22.983], [6.454, 10.687, 21.398], [2.509, 7.983, 17.156], [5.316, 5.421, 19.668], [8.849, 5.433, 23.406], [1.453, 3.773, 19.295], [4.349, 11.919, 13.358], [8.284, 9.05, 17.178], [4.0, 1.855, 15.964], [3.208, 2.072, 14.421], [5.101, 4.763, 13.593], [1.7, 1.328, 14.444], [7.5, 4.616, 15.615], [7.026, 3.277, 14.735], [5.981, 11.147, 15.362], [6.056, 5.27, 16.509], [4.719, 6.947, 14.453], [7.846, 7.117, 17.402], [10.721, 11.173, 17.638], [3.276, 7.469, 15.541], [2.965, 3.745, 14.11], [4.486, 8.867, 15.932], [7.746, 8.948, 19.02], [3.241, 5.785, 16.128], [7.242, 9.003, 15.739], [1.201, 4.593, 15.736], [7.767, 4.48, 11.391], [1.306, 9.944, 15.836]]}, "run_times": ["melt and quench of 2 cells with the learned potential PET-MAD, 64 runs (166 atoms): 2,007 to 5,670 s each on 4 vCPUs (AMD EPYC, Intel Xeon).", "r²SCAN relaxation, 128 runs (166 atoms): 115 to 1,144 s each on 16 vCPUs (AMD EPYC, Intel Xeon).", "HSE06 single point, 4 runs (166 atoms): 723 to 1,045 s each on 16 vCPUs (AMD EPYC, Intel Xeon)."]}